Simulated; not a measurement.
{"formula": "N", "space_group": "Pa-3", "property": "lattice thermal conductivity", "of": {"temperature_K": 600}, "method": {"name": "the phonons' Boltzmann equation with three-phonon, four-phonon and isotope scattering, and wave-like tunnelling between branches, on forces from r²SCAN+rVV10", "program": "The DFT code, phono3py 4.13 and FourPhonon 1.3, with our own scripts for the force constants", "known_error": "Our test against measurement left out runs that failed such a check."}, "notes": ["Wavevectors q are in the reciprocal axes of the conventional cell.", "The remaining notes are on the crystal's structure and ground state.", "In a crystal of molecules, the gap in r²SCAN+rVV10 was typically 35 to 45% narrower than by G₀W₀ in our tests."], "caution": "Some of these results are doubtful; see the notes after them.", "values": {"conductivity_W_per_m_K": null}, "structure": {"cell": {"a": 5.476}, "sites": [["N", "8c", 0.0576, 0.0576, 0.0576]], "relaxed_in": "r²SCAN+rVV10", "starting_structure": "a calculated one from the Materials Project"}, "ground_state": {"method": "r²SCAN+rVV10", "program": "dft", "energy_above_hull_meV_per_atom": 0, "magnetic_order": "none"}, "notes_on_the_results": {"notes": ["The conductivity isn't settled, since the fitted force constants miss the harmonic forces by 8.0%, where the limit is 5%. That is a failure of the fit, which can come of displacing a loosely held atom too far, and isn't a finding about the crystal.", "Its phonons' widths are on average 100.0% of their frequencies, counting none as over 100%, where we trust this perturbation theory only up to 8%. Much of the heat would pass by tunnelling between modes, which this method overestimates in a crystal of weakly bound layers, chains or molecules. The solution itself came to 0.19 W/(m K), as a mean over directions. That and the figures below may be far off, and count as no values. In our tests, crystals that were too anharmonic mostly came out at 0.4 to 0.9 times their measured conductivities, but CuI at 4 times. The force constants were fitted to the forces in 78 randomly displaced supercells.", "The heat capacity is 1.71 MJ/(m³ K). In displacements as large as classical thermal motion's, the cubic forces are 25% of the harmonic ones. The strongest bonds set that figure, which says little of a loosely held atom. Over all the modes, most of which carry little heat, the phonons' widths are on average 100.0% of their frequencies. Four-phonon collisions make 100% of the scattering of those that carry the heat.", "Half of the heat is carried by phonons below 20 cm⁻¹, and nine tenths below 52, in a spectrum that reaches 2412 and whose widest gap runs from 98 to 2411. Half is carried by free paths of over 0.00 nm, in modes that hold 0.46% of the heat capacity. Half is carried by phonons that are faster than 1.5 km/s, and half by those that live longer than 0.00 ps. These medians follow whichever modes still carry the heat, so more scattering can raise them.", "By frequency, in steps of 10 cm⁻¹ from zero, the shares of the heat are 20, 31, 18, 13, 6 and 7%, with 5% above 60. By branch, counted from the lowest at each wavevector, the first 6 carry 20, 44, 23, 1, 2 and 2%, and the other 18 together 7%.", "These are the 8 modes with the largest shares of the heat on this mesh of 1,331 wavevectors, each with its number of equivalent wavevectors, its frequency, speed and lifetime, and their joint share: branch 2 at q = (1/11, 0, 0), ×6, 9 cm⁻¹, 1.5 km/s, 0.00 ps, 14.9%; branch 2 at q = (1/11, 1/11, 0), ×12, 11 cm⁻¹, 1.6 km/s, 0.00 ps, 8.0%; branch 3 at q = (1/11, 0, 0), ×6, 14 cm⁻¹, 2.5 km/s, 0.00 ps, 5.6%; branch 3 at q = (1/11, 1/11, 0), ×12, 20 cm⁻¹, 2.2 km/s, 0.00 ps, 5.2%; branch 1 at q = (1/11, 0, 0), ×6, 6 cm⁻¹, 1.3 km/s, 0.00 ps, 3.4%; branch 3 at q = (1/11, 1/11, 1/11), ×8, 24 cm⁻¹, 2.2 km/s, 0.00 ps, 2.8%; branch 2 at q = (2/11, 0, 1/11), ×12, 18 cm⁻¹, 1.8 km/s, 0.00 ps, 2.2%; branch 3 at q = (2/11, 1/11, 1/11), ×24, 32 cm⁻¹, 1.8 km/s, 0.00 ps, 2.1%. The modes nearest Γ also stand for the longer waves that the mesh misses, so their shares, and those of the lowest frequencies, depend on the mesh. The four-phonon rates are sampled at random, so the lifetime and share of a mode that is scattered mostly that way can be far off.", "It would be 19% higher without four-phonon scattering, the same with one isotope of each element, and the same by relaxation times. Tunnelling between modes gives 100% of it, or 0.19 W/(m K), which is left out of the shares of the heat above. In grains of 100 nm, whose walls scatter every phonon, it is 0.19 W/(m K), or 100% as much. That includes 0.19 W/(m K) of tunnelling, which was calculated again with the walls' scattering added to the modes' widths. Of the heat in those grains, tunnelling aside, half is carried below 20 cm⁻¹ and nine tenths below 52, and the lowest three branches carry 87%. Tunnelling isn't calculated again for the mean values without four-phonon scattering and with one isotope of each element, but is held at 0.19 W/(m K).", "By the fitted force constants, the lowest optical mode at Γ is 61 cm⁻¹; and the lowest mode of the waves that double the cell, at X, is 38 cm⁻¹, moving the atoms mostly across the wavevector. Under 40 cm⁻¹ the fit can be off by tens of cm⁻¹, and can hide a weak instability.", "At 600 K its phonons are strongly damped. Heat then also shifts their frequencies, which is left out, and can change the value by a third or more.", "A separate calculation of its harmonic spectrum, by frozen waves, found no imaginary mode at its own wavevectors."]}, "run_times": {"this_property": ["Drawing of randomly displaced supercells: 1 s on 4 vCPUs (AMD EPYC).", "r²SCAN+rVV10 single point, 58 runs: from 8 s (24 atoms, 2×2×2 k-mesh) to 19 s (32 atoms, 2×2×2 k-mesh) on 4 vCPUs (Intel Xeon), summing to 13 min.", "r²SCAN+rVV10 single point, 24 runs: from 4 s (32 atoms, 9 k-points) to 15 s (40 atoms, 9 k-points) on 16 vCPUs (Intel Xeon), summing to 3.2 min.", "phono3py and FourPhonon, phonon Boltzmann transport with three-phonon scattering and randomly sampled four-phonon processes, after a fit of force constants to given forces (8 atoms, 1,331 three-phonon q-points): 88 s on 16 vCPUs (AMD EPYC).", "Together these used 2.1 vCPU-hours."]}}